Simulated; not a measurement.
{"series": "Capture at the levels of Ni_i in α-Al₂O₃", "what_changes": "the charge", "about": "These values are gathered from the members' own records, and the series may have further members that aren't given here. A pair of members is compared in the methods that have both. The methods disagree on it if two put it in opposite orders, each by more than any stated margin, and it's otherwise too close to tell if one is within that margin. Signs are counted likewise. A percentage is null where the mean size is within the margin. Agreement between methods doesn't show that they're right.", "quantities": [{"quantity": "the level above the valence band, in eV", "methods_and_checks": ["DFT, in supercells of 120 to 224 sites, with the screened hybrid HSE06, r²SCAN with 1/ε∞ of exact exchange (DD-r²SCAN), the middle-range hybrid HISS and plain r²SCAN. Each has its own band edges and its own curves, along the line between the two charges' minima. A small v is a vacancy. HSE06's levels passed their lab check, missing 55 measured ones, mostly in Si, Ge and GaN, by 0.13 eV on average (10% of the gap), while HISS's and r²SCAN's failed it. HSE06's differences within a host missed by 0.14 eV, nearly their own mean size, its only three in oxides were about 0.4 eV too shallow, and no gate oxide or silicon nitride was checked."], "members": [{"member": "(+3/+2)", "note": "Its own record has further notes.", "HSE06": 0.57, "DD-r²SCAN": 1.07, "HISS": 0.92, "r²SCAN": 0.2}, {"member": "(+2/+1)", "HSE06": 4.48, "DD-r²SCAN": 6.02, "HISS": 5.09, "r²SCAN": 3.84}, {"member": "(+1/0)", "note": "Its own record has further notes.", "HSE06": 6.22, "DD-r²SCAN": 7.91, "HISS": 7.13, "r²SCAN": 5.0}, {"member": "(0/-1)", "note": "-1 is never the stable charge.", "HSE06": 8.01, "DD-r²SCAN": 9.26, "HISS": 8.95, "r²SCAN": 7.05}, {"member": "(-1/-2)", "note": "-1 is never the stable charge. Its own record has further notes.", "HSE06": 6.8, "DD-r²SCAN": 7.94, "HISS": 7.51, "r²SCAN": 6.07}], "agreement": {"margin": 0.03, "all methods": {"on_each_member's_sign": {"agree": 5, "disagree": 0}, "on_each_pair's_order": {"agree": 9, "disagree": 0}}, "DD-r²SCAN against HSE06": {"on_each_member's_sign": {"agree": 5, "disagree": 0}, "on_each_pair's_order": {"agree": 9, "disagree": 0}, "mean_difference": 1.22, "mean_absolute_difference_as_percent_of_the_mean_size": 23.5, "mean_absolute_difference_in_changes_between_members_as_percent_of_their_mean_size": 16.2}, "HISS against HSE06": {"on_each_member's_sign": {"agree": 5, "disagree": 0}, "on_each_pair's_order": {"agree": 10, "disagree": 0}, "mean_difference": 0.704, "mean_absolute_difference_as_percent_of_the_mean_size": 13.5, "mean_absolute_difference_in_changes_between_members_as_percent_of_their_mean_size": 8.6}, "r²SCAN against HSE06": {"on_each_member's_sign": {"agree": 5, "disagree": 0}, "on_each_pair's_order": {"agree": 10, "disagree": 0}, "mean_difference": -0.784, "mean_absolute_difference_as_percent_of_the_mean_size": 15.0, "mean_absolute_difference_in_changes_between_members_as_percent_of_their_mean_size": 11.7}}}, {"quantity": "the mean of the two charges' relaxation energies, in eV", "methods_and_checks": ["DFT, in supercells of 120 to 224 sites, with the screened hybrid HSE06, r²SCAN with 1/ε∞ of exact exchange (DD-r²SCAN), the middle-range hybrid HISS and plain r²SCAN. Each has its own band edges and its own curves, along the line between the two charges' minima. A small v is a vacancy. These missed their lab check: 20 in HSE06, mostly in GaN, were too large by 0.17 eV on average (53% of their mean), as an offset and not a factor, though changes within a host were good to 28%."], "members": [{"member": "(+3/+2)", "note": "Its own record has further notes. r²SCAN's rests on an extended curve.", "HSE06": 1.42, "DD-r²SCAN": 1.54, "r²SCAN": 1.26}, {"member": "(+2/+1)", "HSE06": 1.53, "DD-r²SCAN": 1.59, "HISS": 1.61, "r²SCAN": 1.49}, {"member": "(+1/0)", "note": "Its own record has further notes.", "HSE06": 2.18, "DD-r²SCAN": 2.28, "HISS": 2.27, "r²SCAN": 2.17}, {"member": "(0/-1)", "note": "-1 is never the stable charge. HSE06's, DD-r²SCAN's, HISS's and r²SCAN's rest on an extended curve.", "r²SCAN": 1.62}, {"member": "(-1/-2)", "note": "-1 is never the stable charge. Its own record has further notes. HSE06's and r²SCAN's rest on an extended curve.", "HSE06": 1.96, "DD-r²SCAN": 2.1, "HISS": 2.17, "r²SCAN": 1.86}]}, {"quantity": "the classical barrier to capturing an electron, in eV, where the level is in the gap and the curves give one under 2.5", "methods_and_checks": ["DFT, in supercells of 120 to 224 sites, with the screened hybrid HSE06, r²SCAN with 1/ε∞ of exact exchange (DD-r²SCAN), the middle-range hybrid HISS and plain r²SCAN. Each has its own band edges and its own curves, along the line between the two charges' minima. A small v is a vacancy. These missed their lab check: half of 16 in HSE06 were 0.12 to 2.3 eV where the measured activation energy is under 0.09, so a high one doesn't show that the real capture is slow."], "members": [{"member": "(+3/+2)", "note": "Its own record has further notes. HSE06's is over 2.5."}, {"member": "(+2/+1)", "note": "HSE06's, DD-r²SCAN's, HISS's and r²SCAN's rest on an extended curve."}, {"member": "(+1/0)", "note": "Its own record has further notes. DD-r²SCAN's rests on an extended curve.", "HSE06": 0.01, "DD-r²SCAN": 0.01, "HISS": 0.02, "r²SCAN": 0.0}, {"member": "(0/-1)", "note": "-1 is never the stable charge. HSE06's, DD-r²SCAN's, HISS's and r²SCAN's rest on an extended curve."}, {"member": "(-1/-2)", "note": "-1 is never the stable charge. Its own record has further notes.", "DD-r²SCAN": 0.01, "HISS": 0.05}]}, {"quantity": "the classical barrier to capturing a hole, in eV, where the level is in the gap and the curves give one under 2.5", "methods_and_checks": ["DFT, in supercells of 120 to 224 sites, with the screened hybrid HSE06, r²SCAN with 1/ε∞ of exact exchange (DD-r²SCAN), the middle-range hybrid HISS and plain r²SCAN. Each has its own band edges and its own curves, along the line between the two charges' minima. A small v is a vacancy. These missed their lab check: half of 16 in HSE06 were 0.12 to 2.3 eV where the measured activation energy is under 0.09, so a high one doesn't show that the real capture is slow."], "members": [{"member": "(+3/+2)", "note": "Its own record has further notes. DD-r²SCAN's and HISS's rest on an extended curve.", "DD-r²SCAN": 0.03, "HISS": 0.06}, {"member": "(+2/+1)"}, {"member": "(+1/0)", "note": "Its own record has further notes. HSE06's is over 2.5."}, {"member": "(0/-1)", "note": "-1 is never the stable charge. HSE06's is over 2.5."}, {"member": "(-1/-2)", "note": "-1 is never the stable charge. Its own record has further notes. HSE06's is over 2.5."}]}]}